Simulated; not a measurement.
{"material": "amorphous Si₆₀N₄₀ at 2.742 g/cm³", "nominal_atomic_percent": {"N": 40.0, "Si": 60.0}, "how_its_cells_were_made": "Learned potentials (NEPs) cooled 6 melts of about 100 atoms (starting temperature 3200 to 3600 K) at 5.8 to 89 K/ps, at the stated density. Of several coolings of each, the amorphous one of lowest energy was annealed by the learned potential PET-MAD. The amorphous ones were 6 from NEP89. VASP, in r²SCAN+rVV10 without spin, then relaxed each glass's atoms at 0 K. Springs hindered gas molecules from forming while it was hot. The density is an input. So fast a quench leaves far more dangling bonds than a real film has, and the composition may really crystallise or unmix.", "cell": "Number 2 of 6. One cell's values scatter about the glass's.", "atoms_in_the_cell": {"N": 40, "Si": 60}, "structure": {"method": "A learned potential's quench, last relaxed in r²SCAN+rVV10 by our DFT code.", "cubic_cell_side_angstrom": 11.079, "positions_angstrom": {"N": [[7.7, 6.75, 10.47], [10.71, 0.08, 8.75], [4.18, 1.38, 3.22], [6.02, 1.48, 1.36], [10.97, 5.64, 9.76], [1.21, 9.89, 10.86], [2.44, 6.74, 9.54], [0.88, 4.93, 2.61], [7.38, 8.01, 1.85], [10.36, 10.05, 3.14], [3.53, 8.41, 0.6], [1.7, 1.49, 10.11], [10.89, 8.21, 9.18], [2.05, 4.65, 0.16], [10.72, 0.2, 5.85], [0.86, 7.17, 0.7], [9.57, 6.3, 1.73], [8.03, 10.68, 1.58], [8.31, 1.94, 11.05], [0.57, 7.47, 3.55], [1.7, 0.38, 3.86], [0.16, 4.37, 5.23], [10.64, 3.44, 0.51], [1.88, 2.37, 1.78], [10.48, 0.52, 0.64], [9.75, 8.83, 0.55], [3.42, 4.25, 8.79], [5.35, 9.93, 2.15], [3.4, 0.27, 0.88], [1.18, 5.54, 7.51], [4.65, 5.84, 10.65], [3.99, 6.4, 7.13], [4.11, 2.97, 0.19], [6.64, 4.09, 0.04], [8.83, 4.0, 9.3], [4.63, 8.24, 9.11], [2.51, 3.18, 4.39], [2.7, 5.96, 4.54], [0.64, 2.44, 7.54], [3.16, 8.7, 3.43]], "Si": [[6.04, 6.86, 2.05], [10.36, 8.54, 4.09], [10.78, 9.52, 6.16], [4.23, 9.94, 9.2], [9.15, 4.53, 7.61], [7.53, 3.1, 10.01], [6.4, 4.76, 2.98], [0.19, 8.5, 10.87], [9.72, 10.28, 1.52], [3.97, 2.84, 7.9], [7.02, 9.56, 2.47], [8.62, 7.49, 0.79], [2.87, 10.67, 7.48], [10.48, 1.16, 7.3], [10.99, 6.67, 8.28], [10.1, 4.38, 10.31], [1.87, 8.86, 6.29], [2.73, 10.13, 4.45], [8.02, 1.76, 6.81], [9.47, 1.97, 3.41], [1.11, 3.82, 1.34], [3.86, 7.35, 10.34], [4.48, 10.88, 5.85], [3.89, 3.29, 5.56], [2.03, 1.62, 8.34], [2.78, 1.79, 0.39], [7.24, 0.67, 0.47], [10.04, 9.53, 8.32], [2.76, 5.73, 8.14], [2.51, 1.82, 3.33], [6.24, 1.96, 8.4], [3.61, 4.42, 10.49], [9.67, 4.03, 4.46], [6.38, 5.68, 5.13], [5.27, 1.62, 4.62], [7.51, 9.5, 4.7], [8.49, 7.27, 4.74], [4.31, 8.49, 2.15], [6.28, 11.01, 9.56], [4.76, 0.44, 1.92], [9.69, 2.02, 1.01], [6.33, 5.81, 0.05], [0.43, 0.28, 10.33], [7.47, 7.3, 8.77], [8.65, 5.57, 3.08], [7.66, 0.87, 4.68], [9.05, 6.81, 7.07], [4.1, 5.58, 5.58], [11.01, 0.35, 4.1], [0.19, 6.5, 2.17], [7.63, 9.59, 8.36], [6.09, 9.29, 6.47], [0.26, 4.12, 6.96], [2.14, 7.58, 4.31], [5.61, 3.14, 1.13], [1.56, 4.64, 4.21], [5.3, 7.43, 7.72], [2.93, 9.93, 11.06], [1.34, 6.04, 10.62], [7.77, 3.92, 5.94]]}}, "density": {"method": "It's an input.", "g_per_cm3": 2.74}, "pressure": {"method": "The static pressure at that density, in r²SCAN+rVV10 by our DFT code.", "known_error": "It was within 1.5 GPa of VASP's in 19 films. It depends on the quench, and isn't a prediction of a deposited film's stress.", "gpa": -1.0}, "thermal_conductivity": {"method": "Calculated by the harmonic theory of Allen and Feldman, in r²SCAN+rVV10 without spin, by our plane-wave PAW DFT code. That relaxed the cell's atoms again at its volume, to 0.003 eV/Å, and found its force constants by perturbation theory, at 500 eV and the k-point (¼, ¼, ¼). They were interpolated to 4×4×4 wavevectors. The long-ranged forces of the Born charges are left out in this cell, and the levels there are smeared by 0.05 eV. A mode's diffusivity sums its couplings to the others by the heat flux, and we gave that sum's delta function a Gaussian's standard deviation of 1.5 meV, which is four spacings of the lower half of the modes. The modes have Bose–Einstein statistics, and the structure is frozen at every temperature. Anharmonicity, the long free paths of sound waves, any electrons' heat and a film's interfaces are left out.", "known_error": "It failed its check, and can read far too low. For 17 films of silicon nitride, silicon and carbon at room temperature, it gave a median 0.7 of the measured value, and 0.4 to 1.0 for eight in ten. It told them apart no better than one constant does. Hydrogenated silicon came out at a third of the measured value, and a bulk diamond-like carbon at under a tenth. Three carbon films read 0.8 to 1.5 at room temperature, and 0.4 to 0.9 at 100 K.", "cautions": ["Some of these results are doubtful; see the notes after them."], "at_300_k_w_per_m_k": 1.09, "along_x_y_and_z_at_300_k_w_per_m_k": [1.11, 1.19, 0.973], "by_temperature_w_per_m_k": {"100 K": 0.485, "150 K": 0.733, "200 K": 0.901, "250 K": 1.01, "300 K": 1.09, "400 K": 1.19, "500 K": 1.24, "600 K": 1.27}, "notes_on_the_results": {"cautions": ["In this cell, halving or doubling the Gaussian changes the value at 100 K by 19%.", "Its response to a field was very uneven, or off by over 10% by the program's estimate, so it was run again without the field."]}}, "run_times": ["r²SCAN+rVV10 relaxation, perturbation theory with a field and Allen–Feldman sums in our DFT code (100 atoms): 784 s on 16 vCPUs (AMD EPYC).", "r²SCAN+rVV10 relaxation, perturbation theory and Allen–Feldman sums in our DFT code (100 atoms): 565 s on 16 vCPUs (AMD EPYC)."]}